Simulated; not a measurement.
{"material": "A free film of monoclinic (P2₁/c) HfO2 with (110) faces, 8 layers of cations thick, at -1.5% biaxial strain, bare", "series": ["A free film of monoclinic (P2₁/c) HfO2 with (110) faces, 8 layers of cations thick, bare. What changes is the strain.", "A free film of HfO2 with faces that come from the fluorite cube's {110}, 8 layers of cations thick, at -1.5% biaxial strain, bare. What changes is the phase and its face.", "A free film of a compound in the phase monoclinic (P2₁/c) with (110) faces, 8 layers of cations thick, at -1.5% biaxial strain, bare. What changes is the compound."], "method": "Plane-wave PAW DFT in VASP 6.6.1, with static nuclei and a 600 eV cutoff, on a neutral periodic film of Hf16O32 with 14 Å of vacuum and a dipole correction. It was cut from the crystal's r²SCAN+rVV10 structure (indexed on a cell of 5.087, 5.183 and 5.249 Å at 90.0°, 99.3° and 90.0°), with a face of 5.170 × 7.153 Å at 96.5°. Energies are on a 2×1 k-mesh that is shifted off Γ. Levels are on a 2×2 one with Γ, which can miss a band's edge, and so are HSE06's energies, as differences from r²SCAN+rVV10's. One-shot HSE06 is HSE06's energy and levels on r²SCAN+rVV10's orbitals, without self-consistency. There is no vibrational energy, substrate or electrode. The learned potential PET-MAD, with an electrostatic term of ours, relaxed 399 arrangements of a face on 2 cuts of the crystal, with the inside held, and then 21 whole films. It also relaxed 1 start made from the forms that like films take at another thickness or strain, in a smaller cell or in a like compound. With steps from PET-MAD, r²SCAN+rVV10 relaxed 1 structure. No larger cell was searched, and no other phase unless this film or a like one fell into it. Every atom was free, with no symmetry. The other functionals' values are single points on that structure and on its crystal's. By our own marks, a film keeps its phase if at most a twentieth of its middle layers' bonds break, as few are new, and as vectors they lie within 0.42 Å of the crystal's on average. A bond that moves by over 1.2 Å counts as broken.", "known_errors": ["r²SCAN+rVV10's bare surface energies, as means over Wulff shapes, against 17 measured on oxides, nearly all by calorimetry on powders: 28% off on average (our mark is 25%), and 7 are too large in size; the changes between them are 79% off (mark 50%), and 37 of 49 go the right way. This missed our marks. The measurements disagree too: monoclinic ZrO2 has 3.45 J/m² by its heat of solution (Radha et al., 2009), and 1.93 by that of adsorbing water (Drazin and Castro, 2015).", "r²SCAN+rVV10's shifts of the outer atoms, against 18 from diffraction on TiO2, Al2O3, MgO and ZnO: 64% off on average (our mark is 40%), and 12 are too large in size; 16 of 18 have the right sign. This missed our marks.", "The crystals' ionisation energies in HSE06, one-shot or self-consistent, against 9 from photoemission on oxides and GaN: 7% off on average (our mark is 10%), and 3 are too large in size; the changes between them are 71% off (mark 50%), and 24 of 27 go the right way. This missed our marks.", "A search with twice the effort, from another seed, found a lower form, by over 0.02 J/m², in 0 of 40 bare films that keep their phase. The largest gain was 0.00 J/m², or 0% of their mean surface energy.", "The records give the forms so found, but a film with no such start may have missed as much.", "In PBEsol, Quantum ESPRESSO's energies for each area differ from VASP's by 1.1% on average, in 82 of our bare films.", "On average over the 348 of our bare HfO2 films that had both, one-shot HSE06 differs from self-consistent HSE06 by 0.3% in the energy for each area, +0.05 eV (+0.6%) in the ionisation energy and +0.13 eV (+2.5%) in the gap.", "Another code, our DFT code, with its own PAW files, puts the polar, antipolar and tetragonal crystals' r²SCAN+rVV10 energies over the monoclinic's within 2.1 meV per cation of VASP's, and within 3.5%."], "thickness_at_the_crystal's_density_nm": 1.45, "r²SCAN+rVV10_phase": "Of the 78 bonds that its middle has as cut, it has broken 0, and it has made 0 new. As vectors they lie 0.09 Å from the crystal's. The coordination there is 6.8. So it keeps its phase.", "energies": {"about": "The film's energy over that of its crystal under the same strain, for the area of its two faces, so it's their mean.", "surface_energy_J_per_m2": {"r²SCAN+rVV10": 1.981, "r²SCAN": 1.732, "PBEsol": 1.594, "LDA": 1.786, "one-shot HSE06": 1.575, "HSE06": 1.568, "spread_as_percent_of_the_main_value": 21}, "the_compound's_usual_phase": "monoclinic (P2₁/c)", "the_film's_energy_over_that_phase's_crystal_meV_per_cation": {"r²SCAN+rVV10": 585.4, "r²SCAN": 522.7, "PBEsol": 476.5, "LDA": 513.1, "one-shot HSE06": 476.5, "HSE06": 474.9}, "its_own_crystal's_part_of_that_meV_per_cation": {"r²SCAN+rVV10": 17.5, "r²SCAN": 26.1, "PBEsol": 19.5, "LDA": 1.2, "one-shot HSE06": 25.0, "HSE06": 25.3}}, "r²SCAN+rVV10_stress": {"about": "The film's stress beyond its crystal's, as the mean of its two faces. It's positive where a face would shrink, and x is along the cell's first axis.", "surface_stress_N_per_m": {"xx": -3.25, "yy": 1.37, "xy": 0.42}, "the_crystal's_own_GPa": {"xx": -4.04, "yy": -7.3, "xy": -0.27}}, "levels_eV": {"the_top's_vacuum_over_the_bottom's": {"r²SCAN+rVV10": 0.0, "r²SCAN": 0.0, "PBEsol": 0.0, "LDA": 0.0, "HSE06": 0.0}, "about_the_edges": "Against the vacuum beside each face. The film's own edges are its last filled and first empty levels, wherever in the film they lie. The crystal's edges are those of the bulk, placed by the mean potential at the middle layers' cations, so they leave out surface states and confinement.", "the_film's_own_edges": {"r²SCAN+rVV10": {"top": {"ionisation_energy": 6.02, "electron_affinity": 1.74}, "bottom": {"ionisation_energy": 6.02, "electron_affinity": 1.74}, "gap": 4.28}, "one-shot HSE06": {"top": {"ionisation_energy": 6.77, "electron_affinity": 1.48}, "bottom": {"ionisation_energy": 6.77, "electron_affinity": 1.48}, "gap": 5.29}, "HSE06": {"top": {"ionisation_energy": 6.7, "electron_affinity": 1.53}, "bottom": {"ionisation_energy": 6.7, "electron_affinity": 1.53}, "gap": 5.17}}, "the_crystal's_edges": {"r²SCAN+rVV10": {"top": {"ionisation_energy": 6.31, "electron_affinity": 1.58}, "bottom": {"ionisation_energy": 6.31, "electron_affinity": 1.58}, "gap": 4.73}, "one-shot HSE06": {"top": {"ionisation_energy": 7.05, "electron_affinity": 1.12}, "bottom": {"ionisation_energy": 7.05, "electron_affinity": 1.12}, "gap": 5.93}, "HSE06": {"top": {"ionisation_energy": 6.98, "electron_affinity": 1.15}, "bottom": {"ionisation_energy": 6.98, "electron_affinity": 1.15}, "gap": 5.83}}}, "r²SCAN+rVV10_structure": {"about": "Coordinations are Hoppe's effective ones, with their weighted bond lengths. An anion's charge is Bader's, with its hydrogens'. A face's anions are those down to 1.2 Å under its outer layer of cations.", "space_group_within_0.05_A": "P-1", "its_cut_leaves_two_like_faces": true, "the_crystal": {"coordination": 6.8, "bond_A": 2.117, "bader_charge_e": 2.65, "anions": ["4 O on 3 cations at 2.07 Å, -1.30 e", "4 O on 4 cations at 2.17 Å, -1.35 e"]}, "layers_of_cations_from_the_top": {"coordination": [5.4, 6.6, 6.8, 6.8, 6.8, 6.8, 6.6, 5.4], "bond_A": [2.053, 2.112, 2.109, 2.114, 2.114, 2.109, 2.112, 2.053], "bader_charge_e": [2.57, 2.63, 2.64, 2.64, 2.64, 2.64, 2.63, 2.57]}, "spacings_between_them_A": [1.298, 2.251, 1.464, 2.157, 1.464, 2.251, 1.298], "their_changes_from_the_crystal's_percent": [-15.7, 7.3, -4.9, 2.8, -4.9, 7.3, -15.7], "each_face's_anions_and_any_foreign_ones_inside": {"top": ["1 O on 2 cations at 1.98 Å, -1.24 e", "4 O on 3 cations at 2.09 Å, -1.30 e"], "bottom": ["1 O on 2 cations at 1.98 Å, -1.24 e", "4 O on 3 cations at 2.09 Å, -1.30 e"]}, "cell_A": [[5.17, 0.0, 0.0], [-0.81, 7.107, 0.0], [0.0, 0.0, 27.1]], "fractional_positions": {"O": "0.4053 0.4929 0.7413; 0.9250 0.5130 0.7392; 0.5397 0.8970 0.7362; 0.0568 0.9909 0.7265; 0.7766 0.2304 0.6883; 0.2871 0.3106 0.6641; 0.9341 0.7185 0.6621; 0.4247 0.7113 0.6582; 0.5010 0.0155 0.6097; 0.0014 0.0319 0.6071; 0.6536 0.4139 0.6041; 0.1675 0.5105 0.5777; 0.8419 0.7433 0.5573; 0.3562 0.8482 0.5302; 0.0161 0.2247 0.5267; 0.5161 0.2364 0.5249; 0.5780 0.5382 0.4751; 0.0780 0.5499 0.4733; 0.7379 0.9263 0.4698; 0.2522 0.0313 0.4427; 0.9266 0.2640 0.4223; 0.4405 0.3607 0.3959; 0.0927 0.7427 0.3929; 0.5931 0.7590 0.3903; 0.6694 0.0632 0.3417; 0.1600 0.0560 0.3379; 0.8070 0.4640 0.3359; 0.3174 0.5441 0.3117; 0.0374 0.7837 0.2735; 0.5546 0.8774 0.2638; 0.1692 0.2615 0.2608; 0.6889 0.2815 0.2587", "Hf": "0.1135 0.2789 0.7272; 0.2102 0.7354 0.7223; 0.6492 0.4850 0.6801; 0.7261 0.9517 0.6737; 0.1946 0.7859 0.5976; 0.2883 0.2550 0.5900; 0.7308 0.9987 0.5433; 0.8162 0.4708 0.5363; 0.2779 0.3038 0.4637; 0.3633 0.7758 0.4567; 0.8059 0.5196 0.4100; 0.8995 0.9886 0.4024; 0.3680 0.8228 0.3263; 0.4450 0.2896 0.3200; 0.8840 0.0391 0.2777; 0.9806 0.4956 0.2728"}}, "run_times": ["a crystal's r²SCAN+rVV10 relaxation in VASP, with steps from PET-MAD, 2 runs (12 atoms): 473 to 813 s each on 16 vCPUs (AMD EPYC, Intel Xeon).", "a search of the faces with the learned potential PET-MAD, 3 runs (48 atoms): 147 to 248 s each on 16 vCPUs (AMD EPYC).", "a film's r²SCAN+rVV10 relaxation in VASP, with steps from PET-MAD (48 atoms): 398 s on 16 vCPUs (AMD EPYC).", "relaxations with the learned potential PET-MAD, 2 runs (48 atoms): 23 to 25 s each on 8 vCPUs (AMD EPYC).", "a film's single points in VASP, in r²SCAN+rVV10, r²SCAN, PBEsol and the LDA, with Bader's charges by critic2 (48 atoms): 516 s on 16 vCPUs (Intel Xeon).", "a film's one-shot HSE06 single point in VASP, after one in r²SCAN+rVV10 (48 atoms): 575 s on 16 vCPUs (Intel Xeon).", "a film's HSE06 single point in VASP, after one in r²SCAN+rVV10 (48 atoms): 4,580 s on 32 vCPUs (AMD EPYC).", "a crystal's single points in VASP, in r²SCAN+rVV10, r²SCAN, PBEsol and the LDA, with Bader's charges by critic2, 2 runs (12 atoms): 161 to 236 s each on 8 vCPUs (AMD EPYC, Intel Xeon).", "a crystal's one-shot HSE06 single point in VASP, after one in r²SCAN+rVV10, 3 runs (12 atoms): 135 to 168 s each on 8 vCPUs (AMD EPYC, Intel Xeon).", "a crystal's HSE06 single point in VASP, after one in r²SCAN+rVV10, 3 runs (12 atoms): 583 to 1,142 s each on 32 vCPUs (AMD EPYC).", "a crystal's single points in VASP, in r²SCAN+rVV10, r²SCAN, PBEsol and the LDA, with Bader's charges by critic2 (12 atoms): 176 s on 16 vCPUs (AMD EPYC)."]}